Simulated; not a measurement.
{"formula": "MnNi3", "space_group": "Pm-3m", "property": "orbital make-up of the electronic states", "method": {"name": "r²SCAN, with Löwdin's projections of the states", "program": "our DFT code", "known_error": "In our tests on 61 crystals, our DFT code and VASP agreed within 0.05 eV on a centre and 1 point on a share nine times in ten, but another choice of orbitals often changes a share by 10 to 60% of itself, and typically moves a centre by 0.1 eV, or by 0.3 for an early metal's d and 0.7 for a metal's p."}, "notes": ["Our DFT code projects the states on free atoms' orbitals, made orthogonal by Löwdin's method, and our own script averages over energy, so counts and shares are approximate.", "A shell's centre is the mean energy of the middle 80% of its filled states, over all its element's atoms, and its marks are the means around their 10% and 90% points. Its count includes its share of the bonds, so a formally empty shell has one too.", "Energies are from the Fermi level, and states are counted down to −12 eV. A shell may have gaps between its marks, so its centre is a mean and needn't be a level. Weight in a distant band can pull a mark far out, and the centre too.", "Densities of states are of both spins, and are converged to about 5%, except beside narrow peaks and in dips. Those at the Fermi level are averaged over about 0.1 eV, so beside a steep edge they take in its tail.", "The rest of the states lies in shells that aren't named, such as most elements' outer s, or in no orbital, as between the atoms. Most metals' empty p shells aren't projected on, so their neighbours' counts and shares take in part of that weight.", "The remaining notes are on the crystal's structure and ground state.", "r²SCAN can give a metal moments that are too large, or that the real one lacks, and can choose the wrong order."], "structure": {"cell": {"a": 3.549}, "sites": [["Mn", "1a", 0, 0, 0], ["Ni", "3c", 0, 0.5, 0.5]], "relaxed_in": "r²SCAN", "starting_structure": "a measured one from the Crystallography Open Database"}, "values": {"filled_shells": {"Mn 3d": {"electrons_per_atom": 5.7, "centre_eV": -2.48, "lower_mark_eV": -4.6, "upper_mark_eV": -0.7}, "Ni 3d": {"electrons_per_atom": 8.8, "centre_eV": -2.1, "lower_mark_eV": -4.0, "upper_mark_eV": -0.7}}, "states_at_the_fermi_level_per_eV_per_atom": 0.44, "mean_states_per_eV_per_atom_in_ranges_from_the_fermi_level": {"−1.5 to 0 eV": 1.97, "−0.3 to 0 eV": 0.55, "0 to 0.3 eV": 0.44, "0 to 1.5 eV": 0.37}, "shares_at_the_fermi_level_percent": {"Ni 3d": 70, "Mn 3d": 10, "the rest": 20}, "states_at_the_fermi_level_per_eV_per_atom_of_its_element": {"Mn 3d": 0.18, "Ni 3d": 0.41}}, "ground_state": {"method": "r²SCAN", "program": "our DFT code", "energy_above_hull_meV_per_atom": 0, "magnetic_order": "ferromagnetic"}, "notes_on_the_results": {"notes": ["Within 1.5 eV of the Fermi level the density of states, per eV and atom and averaged over about 0.1 eV, is highest (2.88) at −1.20 eV. Within 1.5 eV of the Fermi level it is lowest (0.14) at +1.05 eV."]}, "run_times": {"this_property": ["Our DFT code, r²SCAN single point with density of states (4 atoms, 10×10×10 k-mesh, 19×19×19 k-mesh for the density of states, spin-polarised): 49 s on 4 vCPUs (Intel Xeon)."]}}